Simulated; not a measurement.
{"material": "amorphous SiO₂/largely crystalline HfO₂ with an oxide layer of 50% Tc and 50% Yb", "family": "dipole layers between amorphous silica and largely crystalline hafnia", "design": {"dopant": "Tc", "codopant": "Yb", "share": 50}, "added_cations_1e14_per_cm2": {"Tc": 3.63, "Yb": 3.63}, "method": "Learned potentials made this structure. NEP89 quenched the two films, and PET-MAD relaxed them, and then, with every mass set to 25 u, melted the middle of the stack at 5000 K, held it at 3200 K for 4.5 ps, cooled it to 1400 K in 9 ps and then to 100 K, and relaxed it. r²SCAN in VASP at 420 eV (PAW, Γ point, dipole correction) then relaxed it for up to 12 steps, towards 0.12 eV/Å. Atoms tagged 0 stayed where the potentials put them, and those tagged 2 moved as one body. A threshold shift is the vacuum step of a blank, which is the same stack with a layer of HfO₂, less this stack's. The learned potential is poor for open 4f shells, so it melted Lu in place of Yb, and only the DFT relaxation tells the two apart. There Yb is trivalent, with its 4f electrons held in the core, so their levels are left out of the gap. In trials with Tc alone, no chain of bonds joined the silica to the hafnia in 8 of 11 cells. The shift of such a cell is that of two separate faces with the oxide between them, and not of a bonded gate stack. Our DFT code has no PAW file of Eu, Gd or Yb with 4f in the core, so VASP calculated these cells. The undoped ones are our DFT code's.", "check_against_measurements": "This method missed its check: for six elements, differences between mean shifts were 0.32 V off, where 0.25 was allowed and predicting no change gives 0.44. That supports a large change's direction, and not its size. The other quantities are unchecked. No measured shift was compared for Tc. No measured shift was compared for Yb.", "limits": "There is no silicon channel, gate metal or fixed charge, and the layer was put at the interface by hand. The potentials have no explicit long-range electrostatics. PET-MAD's energies favour large dipoles more than r²SCAN's do, so it probably exaggerates differences between layers. The slab's free faces can set its gap. The melt's height is fixed by an assumed volume for each oxide, which the added thickness mostly repeats.", "note": "This is one small glass. Its step scatters from glass to glass by 0.6 to 1.2 V, depending on the layer, so only the mean of many is a prediction. A state's shares are of its weight inside VASP's PAW spheres, and another division would give other shares.", "zero_of_the_shifts": "The blank only adds HfO₂ to HfO₂, which should shift nothing, yet its vacuum step lies 0.26 ± 0.05 V from that of the stack with no layer, for an unknown cause. So the zero of these shifts is unsure by about that much, and those from the blank were mostly more negative than the measured ones.", "left_out_of_the_mean_because": "the gap was under 0.2 eV", "r2SCAN": {"vacuum_step_hafnia_less_silica_eV": -0.873, "slab_gap_eV": 0.067, "highest_filled_state_shares": {"Si": 0.02, "O": 0.95, "Hf": 0.0, "Yb": 0.0, "Tc": 0.03}, "lowest_empty_state_shares": {"Si": 0.0, "O": 0.39, "Hf": 0.01, "Yb": 0.01, "Tc": 0.59}, "threshold_shift_V": -1.059, "largest_force_left_eV_per_angstrom": 0.456, "dopants": {"Tc": {"effective_coordination_number": 3.76, "oxygen_bond_angstrom": 1.723, "share_of_its_oxygens_on_Si": 0.25, "share_of_its_oxygens_on_Hf": 0.25}, "Yb": {"effective_coordination_number": 5.4, "oxygen_bond_angstrom": 2.176, "share_of_its_oxygens_on_Si": 0.05, "share_of_its_oxygens_on_Hf": 0.79}}, "Si_O_Si_bridges": 43, "oxygens_on_one_Si": 9, "O_O_bonds": 1}, "structure_from_the_learned_potentials": {"cell_angstrom": [10.5, 10.5, 31.0], "elements": "Si O O O O Si Si O O O Si O Si O O Si Si O Si Si O O O O O O O Si O O Si O O O O O O O Si O Si Si O O Si O Si O O O O Si O O O O Si O O O Si O O Si O O Si O O Si Si Si O Hf Hf O O O O O O O O Hf O Hf O O O O O Hf O Hf O Hf O O O O O Hf Hf O O Hf Hf O O O O O Hf Hf O O O O Hf Hf O O O O Hf Hf O O O O Hf Hf O O Hf Hf O Hf Hf O O O Hf O O O O O O Yb Tc O O Yb O O O O O O Tc O O Tc O Yb O Tc O O Yb O", "tags": "0000010110110111001010101011001011000011011001010110110111100001101001002212221211111122212121211221211122121112221111221221121112222221122122111111111111111111111111111111", "positions_angstrom": [[2.89, 8.423, 5.934], [7.888, 6.806, 6.282], [8.286, 2.009, 7.26], [9.665, 8.575, 5.786], [4.387, 8.602, 5.358], [0.85, 0.506, 15.155], [6.776, 9.222, 8.815], [4.302, 3.516, 9.907], [0.514, 2.271, 11.069], [8.072, 8.752, 7.951], [0.554, 9.718, 12.433], [1.95, 8.204, 10.051], [1.938, 3.24, 7.001], [7.193, 0.009, 9.645], [1.846, 6.59, 12.614], [9.473, 5.429, 9.946], [1.843, 8.073, 8.475], [3.144, 2.26, 6.521], [0.252, 6.758, 12.415], [1.388, 6.0, 6.476], [6.033, 1.969, 10.751], [4.971, 0.527, 5.769], [0.312, 0.234, 13.639], [1.742, 9.541, 5.577], [9.17, 4.058, 10.606], [8.966, 5.626, 8.47], [10.219, 6.502, 10.811], [9.528, 2.731, 11.572], [0.643, 9.047, 7.934], [0.4, 2.81, 6.697], [0.612, 0.932, 10.125], [2.182, 4.626, 6.238], [4.326, 6.792, 11.539], [9.471, 3.155, 13.122], [7.006, 9.18, 5.524], [5.868, 2.868, 6.213], [1.496, 6.551, 8.007], [10.315, 5.756, 6.178], [2.702, 9.547, 10.674], [6.401, 7.995, 9.872], [8.16, 8.385, 6.357], [7.075, 0.74, 11.135], [8.481, 1.624, 11.221], [10.125, 0.452, 6.306], [8.85, 5.644, 6.847], [2.166, 0.404, 9.909], [0.329, 9.528, 6.396], [4.22, 9.118, 10.356], [4.987, 1.571, 8.272], [5.082, 6.983, 18.102], [2.181, 9.597, 12.199], [9.874, 1.693, 7.278], [10.45, 10.23, 11.01], [6.762, 10.347, 12.354], [2.157, 7.042, 5.498], [3.649, 5.707, 8.56], [4.873, 7.601, 10.223], [4.827, 6.442, 9.002], [10.386, 8.276, 12.733], [5.635, 9.435, 7.688], [4.702, 1.822, 6.68], [6.578, 3.609, 8.574], [3.113, 8.473, 7.551], [3.125, 5.81, 12.022], [10.122, 1.605, 15.697], [1.97, 3.516, 8.586], [3.086, 4.408, 9.442], [10.328, 1.296, 8.763], [8.047, 4.34, 6.383], [5.534, 2.622, 9.396], [7.188, 3.207, 7.105], [5.518, 9.542, 6.075], [3.503, 2.114, 23.814], [0.002, 0.643, 25.207], [0.051, 4.895, 21.511], [6.998, 2.113, 23.818], [5.247, 4.601, 25.584], [5.253, 7.042, 25.635], [5.274, 8.788, 21.999], [5.254, 9.85, 25.58], [0.672, 9.664, 16.029], [5.05, 0.74, 21.176], [8.572, 5.958, 21.392], [3.517, 10.027, 21.579], [1.919, 0.767, 21.377], [6.967, 4.794, 21.591], [10.499, 4.641, 23.627], [10.497, 7.364, 23.821], [0.007, 9.892, 23.623], [8.709, 0.766, 21.834], [1.755, 9.847, 25.578], [5.12, 7.561, 19.951], [3.5, 4.642, 23.628], [3.466, 4.746, 21.438], [0.0, 2.116, 23.821], [3.23, 6.212, 17.634], [1.67, 3.474, 21.905], [3.5, 7.362, 23.824], [8.748, 4.601, 25.582], [3.502, 3.249, 20.077], [7.005, 7.36, 23.815], [1.637, 2.236, 20.004], [0.223, 8.709, 17.717], [2.237, 1.318, 18.416], [1.754, 1.789, 25.63], [3.503, 0.643, 25.205], [5.444, 2.342, 19.918], [8.746, 7.045, 25.642], [3.787, 4.832, 13.153], [6.344, 4.614, 14.364], [5.107, 2.188, 18.061], [3.506, 9.887, 23.623], [7.001, 5.894, 25.211], [8.749, 3.231, 24.109], [3.338, 6.059, 19.749], [1.802, 5.949, 21.836], [1.852, 7.652, 18.029], [10.361, 1.101, 19.983], [6.999, 0.645, 25.209], [8.75, 8.481, 24.106], [3.54, 8.803, 20.009], [1.748, 4.597, 25.582], [8.754, 9.854, 25.574], [0.056, 8.956, 19.769], [8.727, 2.21, 20.364], [1.75, 8.478, 24.106], [8.823, 8.788, 21.865], [1.674, 8.822, 22.011], [6.911, 8.576, 19.962], [5.248, 1.794, 25.637], [5.249, 3.233, 24.109], [5.253, 8.479, 24.108], [1.744, 7.039, 25.636], [7.001, 9.89, 23.626], [10.496, 5.893, 25.212], [6.976, 10.066, 21.416], [5.258, 3.519, 21.976], [1.751, 3.231, 24.107], [3.497, 5.892, 25.214], [4.522, 9.837, 16.791], [8.748, 1.794, 25.636], [7.002, 4.638, 23.627], [10.483, 10.185, 21.487], [7.078, 3.628, 19.968], [8.809, 2.565, 18.041], [10.476, 3.645, 19.818], [0.087, 6.199, 19.921], [9.535, 4.49, 15.949], [6.212, 7.932, 15.487], [1.779, 7.473, 20.338], [4.743, 4.209, 14.603], [9.503, 7.208, 17.792], [2.219, 1.247, 15.3], [3.625, 1.297, 16.91], [9.017, 10.258, 17.567], [3.437, 7.333, 15.821], [4.221, 4.871, 16.097], [5.406, 6.003, 21.226], [4.651, 2.536, 14.824], [7.316, 1.336, 15.994], [10.322, 4.193, 14.442], [8.811, 3.474, 21.981], [7.147, 1.014, 19.904], [8.747, 1.306, 16.851], [4.339, 9.282, 14.085], [10.367, 5.1, 18.07], [2.432, 4.965, 10.816], [4.668, 8.584, 15.565], [1.791, 4.849, 17.555], [1.468, 3.981, 14.39], [8.83, 7.57, 20.057], [9.975, 5.72, 13.348]]}, "structure_after_r2SCAN": {"cell_angstrom": [10.5, 10.5, 31.0], "elements": "Si O O O O Si Si O O O Si O Si O O Si Si O Si Si O O O O O O O Si O O Si O O O O O O O Si O Si Si O O Si O Si O O O O Si O O O O Si O O O Si O O Si O O Si O O Si Si Si O Hf Hf O O O O O O O O Hf O Hf O O O O O Hf O Hf O Hf O O O O O Hf Hf O O Hf Hf O O O O O Hf Hf O O O O Hf Hf O O O O Hf Hf O O O O Hf Hf O O Hf Hf O Hf Hf O O O Hf O O O O O O Yb Tc O O Yb O O O O O O Tc O O Tc O Yb O Tc O O Yb O", "tags": "0000010110110111001010101011001011000011011001010110110111100001101001002212221211111122212121211221211122121112221111221221121112222221122122111111111111111111111111111111", "positions_angstrom": [[2.89, 8.423, 5.934], [7.888, 6.806, 6.282], [8.286, 2.009, 7.26], [9.665, 8.575, 5.786], [4.387, 8.602, 5.358], [0.463, 0.685, 15.065], [6.776, 9.222, 8.815], [4.311, 3.51, 9.919], [0.526, 2.261, 11.081], [8.072, 8.752, 7.951], [0.428, 9.771, 12.402], [1.964, 8.203, 10.048], [1.938, 3.24, 7.001], [7.209, 0.009, 9.634], [1.753, 6.639, 12.57], [9.474, 5.454, 9.945], [1.843, 8.073, 8.475], [3.144, 2.26, 6.521], [0.155, 6.821, 12.371], [1.388, 6.0, 6.476], [6.04, 1.94, 10.744], [4.971, 0.527, 5.769], [0.082, 0.356, 13.521], [1.742, 9.541, 5.577], [9.239, 4.079, 10.607], [8.966, 5.626, 8.47], [10.174, 6.598, 10.755], [9.554, 2.758, 11.614], [0.643, 9.047, 7.934], [0.4, 2.81, 6.697], [0.597, 0.941, 10.125], [2.182, 4.626, 6.238], [4.262, 6.796, 11.531], [9.529, 3.175, 13.15], [7.006, 9.18, 5.524], [5.868, 2.868, 6.213], [1.496, 6.551, 8.007], [10.315, 5.756, 6.178], [2.659, 9.565, 10.711], [6.366, 8.002, 9.86], [8.16, 8.385, 6.357], [7.119, 0.737, 11.135], [8.489, 1.676, 11.208], [10.125, 0.452, 6.306], [8.85, 5.644, 6.847], [2.148, 0.404, 9.907], [0.329, 9.528, 6.396], [4.195, 9.146, 10.436], [4.987, 1.571, 8.272], [4.67, 7.438, 18.052], [2.067, 9.638, 12.21], [9.874, 1.693, 7.278], [10.391, 10.215, 10.934], [6.851, 10.322, 12.343], [2.157, 7.042, 5.498], [3.628, 5.677, 8.576], [4.841, 7.636, 10.256], [4.775, 6.489, 9.005], [10.297, 8.327, 12.747], [5.635, 9.435, 7.688], [4.702, 1.822, 6.68], [6.578, 3.609, 8.574], [3.113, 8.473, 7.551], [3.042, 5.852, 12.024], [9.704, 1.755, 15.599], [1.97, 3.516, 8.586], [3.076, 4.385, 9.473], [10.328, 1.296, 8.763], [8.047, 4.34, 6.383], [5.544, 2.613, 9.405], [7.188, 3.207, 7.105], [5.518, 9.542, 6.075], [3.111, 2.542, 23.722], [-0.39, 1.071, 25.115], [-0.339, 5.271, 21.432], [6.606, 2.541, 23.727], [4.855, 5.029, 25.492], [4.861, 7.47, 25.543], [4.871, 9.19, 21.922], [4.862, 10.278, 25.488], [0.245, 9.844, 15.922], [4.654, 1.135, 21.116], [8.164, 6.336, 21.307], [3.12, 10.434, 21.503], [1.545, 1.162, 21.263], [6.579, 5.165, 21.504], [10.107, 5.069, 23.535], [10.105, 7.793, 23.73], [-0.385, 10.32, 23.531], [8.31, 1.155, 21.744], [1.363, 10.275, 25.486], [4.721, 7.968, 19.917], [3.108, 5.07, 23.537], [3.072, 5.134, 21.357], [-0.392, 2.544, 23.729], [2.85, 6.596, 17.597], [1.264, 3.867, 21.814], [3.108, 7.79, 23.732], [8.356, 5.029, 25.491], [3.106, 3.626, 20.024], [6.613, 7.788, 23.724], [1.243, 2.635, 19.914], [-0.2, 9.011, 17.647], [1.795, 1.716, 18.322], [1.362, 2.217, 25.539], [3.111, 1.071, 25.114], [5.049, 2.722, 19.863], [8.354, 7.473, 25.55], [3.71, 4.958, 13.23], [6.141, 4.603, 14.571], [4.691, 2.506, 18.021], [3.114, 10.315, 23.532], [6.609, 6.323, 25.119], [8.357, 3.659, 24.017], [2.962, 6.446, 19.691], [1.412, 6.328, 21.763], [1.468, 8.008, 17.958], [9.975, 1.497, 19.941], [6.607, 1.073, 25.118], [8.358, 8.909, 24.015], [3.144, 9.196, 19.949], [1.356, 5.025, 25.491], [8.362, 10.282, 25.483], [-0.328, 9.328, 19.692], [8.33, 2.585, 20.279], [1.358, 8.906, 24.015], [8.44, 9.188, 21.784], [1.284, 9.234, 21.931], [6.507, 8.966, 19.916], [4.856, 2.222, 25.545], [4.857, 3.661, 24.017], [4.861, 8.907, 24.016], [1.352, 7.468, 25.545], [6.609, 10.319, 23.534], [10.104, 6.321, 25.12], [6.582, 10.466, 21.342], [4.871, 3.917, 21.893], [1.359, 3.659, 24.015], [3.105, 6.321, 25.122], [4.232, 10.127, 16.678], [8.356, 2.222, 25.544], [6.61, 5.066, 23.536], [10.098, 10.577, 21.402], [6.682, 3.998, 19.879], [8.439, 2.809, 17.936], [10.073, 4.028, 19.727], [-0.299, 6.58, 19.87], [9.389, 4.716, 15.919], [5.971, 8.13, 15.537], [1.385, 7.859, 20.274], [4.511, 4.355, 14.752], [9.097, 7.52, 17.744], [1.82, 1.436, 15.275], [3.244, 1.562, 16.868], [8.626, 10.511, 17.543], [3.156, 7.612, 15.732], [4.001, 5.179, 16.152], [5.033, 6.386, 21.142], [4.268, 2.712, 15.023], [6.906, 1.549, 15.93], [10.269, 4.364, 14.465], [8.415, 3.861, 21.892], [6.742, 1.398, 19.849], [8.345, 1.53, 16.765], [4.229, 9.465, 14.019], [10.005, 5.464, 18.001], [2.41, 4.928, 10.846], [4.448, 8.815, 15.533], [1.449, 5.216, 17.515], [1.414, 4.164, 14.411], [8.427, 7.951, 19.994], [9.828, 5.728, 13.188]]}, "run_times": ["melt and quench of 2 cells with the learned potential PET-MAD, 64 runs (172 atoms): 3,918 to 6,129 s each on 4 vCPUs (AMD EPYC).", "r²SCAN relaxation in VASP, 125 runs (172 atoms): 1,512 to 23,569 s each on 16 vCPUs (AMD EPYC, Intel Xeon).", "HSE06 single point in VASP, 4 runs (172 atoms): 1,584 to 2,868 s each on 16 vCPUs (AMD EPYC).", "r²SCAN relaxation in VASP, with no result as it passed its time limit, 2 runs: 24,004 s each on 16 vCPUs (AMD EPYC)."]}